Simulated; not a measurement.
{"series": "Binding of H₃SiO₄⁻, to give Al(III) with n × silicate, at a net charge of +3 − n", "what_changes": "the number of ligands, n", "about": "These values are gathered from the members' own records, and the series may have further members that aren't given here. A pair of members is compared in the methods that have both. The methods disagree on it if two put it in opposite orders, each by more than any stated margin, and it's otherwise too close to tell if one is within that margin. Signs are counted likewise. A percentage is null where the mean size is within the margin. Agreement between methods doesn't show that they're right.", "quantities": [{"quantity": "log₁₀ K of binding, with 12 outer waters", "methods_and_checks": ["Single points in def2-TZVPD and SMD water, with any CCSD(T) in a local approximation (DLPNO) and near its basis limit, on B3LYP-D4's structures and vibrations of the lowest forms that a learned potential proposed, at 25 °C. Any CCSD(T) has ωB97M-V's outer waters. All methods share their arrangements, which scatter by about 6 kJ/mol a solute, so small differences between members may be chance. Against 553 binding constants that were measured, or follow from measured constants, ωB97M-V's values with 12 outer waters were 2.5 powers of ten off on average (50% of their mean size), with a mean error of +1.8. The other methods' average misses were: PBE0-D3(BJ) 3.3, r²SCAN-D4 2.9, CCSD(T) 2.5 (on 131). Between like-charged cases that differ only in the ion or the ligand, the 2741 changes were off by 67% of their measured mean size, and 92% of the 1754 of a power of ten or more had the right sign. Within one oxidation state, the 2708 changes were off by 67% of their measured mean size, and 92% of the 1736 of a power of ten or more had the right sign. The check of ωB97M-V, whose marks were 2 powers of ten, 50% and 85%, was missed."], "members": [{"member": "n = 1", "note": "[Al(H₂O)₆]³⁺ + H₃SiO₄⁻ ⇌ [Al(H₃SiO₄)(H₂O)₅]²⁺ + H₂O.", "ωB97M-V": 5.1, "PBE0-D3(BJ)": 4.3, "r²SCAN-D4": 3.1, "CCSD(T)": 5.0}, {"member": "n = 2", "note": "[Al(H₃SiO₄)(H₂O)₅]²⁺ + H₃SiO₄⁻ ⇌ [Al(H₃SiO₄)₂(H₂O)₄]⁺ + H₂O.", "ωB97M-V": 4.5, "PBE0-D3(BJ)": 4.4, "r²SCAN-D4": 3.5, "CCSD(T)": 4.8}], "agreement": {"margin": 0.5, "all methods": {"on_each_member's_sign": {"agree": 2, "disagree": 0}, "on_each_pair's_order": {"agree": 0, "disagree": 0, "too_close_to_tell": 1}}, "PBE0-D3(BJ) against ωB97M-V": {"on_each_member's_sign": {"agree": 2, "disagree": 0}, "on_each_pair's_order": {"agree": 0, "disagree": 0, "too_close_to_tell": 1}, "mean_difference": -0.45, "mean_absolute_difference_as_percent_of_the_mean_size": 9.4, "mean_absolute_difference_in_changes_between_members_as_percent_of_their_mean_size": 116.7}, "r²SCAN-D4 against ωB97M-V": {"on_each_member's_sign": {"agree": 2, "disagree": 0}, "on_each_pair's_order": {"agree": 0, "disagree": 0, "too_close_to_tell": 1}, "mean_difference": -1.5, "mean_absolute_difference_as_percent_of_the_mean_size": 31.2, "mean_absolute_difference_in_changes_between_members_as_percent_of_their_mean_size": 166.7}, "CCSD(T) against ωB97M-V": {"on_each_member's_sign": {"agree": 2, "disagree": 0}, "on_each_pair's_order": {"agree": 0, "disagree": 0, "too_close_to_tell": 1}, "mean_difference": 0.1, "mean_absolute_difference_as_percent_of_the_mean_size": 4.2, "mean_absolute_difference_in_changes_between_members_as_percent_of_their_mean_size": 66.7}}}, {"quantity": "log₁₀ K of binding, with no outer waters", "methods_and_checks": ["Single points in def2-TZVPD and SMD water, with any CCSD(T) in a local approximation (DLPNO) and near its basis limit, on B3LYP-D4's structures and vibrations of the lowest forms that a learned potential proposed, at 25 °C. Each species' form was chosen by ωB97M-V, allowing for outer waters, and so needn't be its lowest without them, or in another method. Against 553 binding constants that were measured, or follow from measured constants, ωB97M-V's values with no outer waters were 9.3 powers of ten off on average (185% of their mean size), with a mean error of +9.3. The other methods' average misses were: PBE0-D3(BJ) 10.0, r²SCAN-D4 10.1, LC-ωPBE-D3(BJ) 10.4, CCSD(T) 9.1 (on 188). Between like-charged cases that differ only in the ion or the ligand, the 2741 changes were off by 121% of their measured mean size, and 93% of the 1754 of a power of ten or more had the right sign. Within one oxidation state, the 2708 changes were off by 120% of their measured mean size, and 93% of the 1736 of a power of ten or more had the right sign. The check of ωB97M-V, whose marks were 2 powers of ten, 50% and 85%, was missed."], "members": [{"member": "n = 1", "note": "[Al(H₂O)₆]³⁺ + H₃SiO₄⁻ ⇌ [Al(H₃SiO₄)(H₂O)₅]²⁺ + H₂O.", "ωB97M-V": 19.7, "PBE0-D3(BJ)": 20.4, "r²SCAN-D4": 20.2, "LC-ωPBE-D3(BJ)": 20.1, "CCSD(T)": 19.6}, {"member": "n = 2", "note": "[Al(H₃SiO₄)(H₂O)₅]²⁺ + H₃SiO₄⁻ ⇌ [Al(H₃SiO₄)₂(H₂O)₄]⁺ + H₂O.", "ωB97M-V": 16.9, "PBE0-D3(BJ)": 17.4, "r²SCAN-D4": 17.2, "LC-ωPBE-D3(BJ)": 17.3, "CCSD(T)": 17.2}], "agreement": {"margin": 0.5, "all methods": {"on_each_member's_sign": {"agree": 2, "disagree": 0}, "on_each_pair's_order": {"agree": 1, "disagree": 0}}, "PBE0-D3(BJ) against ωB97M-V": {"on_each_member's_sign": {"agree": 2, "disagree": 0}, "on_each_pair's_order": {"agree": 1, "disagree": 0}, "mean_difference": 0.6, "mean_absolute_difference_as_percent_of_the_mean_size": 3.3, "mean_absolute_difference_in_changes_between_members_as_percent_of_their_mean_size": 7.1}, "r²SCAN-D4 against ωB97M-V": {"on_each_member's_sign": {"agree": 2, "disagree": 0}, "on_each_pair's_order": {"agree": 1, "disagree": 0}, "mean_difference": 0.4, "mean_absolute_difference_as_percent_of_the_mean_size": 2.2, "mean_absolute_difference_in_changes_between_members_as_percent_of_their_mean_size": 7.1}, "LC-ωPBE-D3(BJ) against ωB97M-V": {"on_each_member's_sign": {"agree": 2, "disagree": 0}, "on_each_pair's_order": {"agree": 1, "disagree": 0}, "mean_difference": 0.4, "mean_absolute_difference_as_percent_of_the_mean_size": 2.2, "mean_absolute_difference_in_changes_between_members_as_percent_of_their_mean_size": 0.0}, "CCSD(T) against ωB97M-V": {"on_each_member's_sign": {"agree": 2, "disagree": 0}, "on_each_pair's_order": {"agree": 1, "disagree": 0}, "mean_difference": 0.1, "mean_absolute_difference_as_percent_of_the_mean_size": 1.1, "mean_absolute_difference_in_changes_between_members_as_percent_of_their_mean_size": 14.3}}}, {"quantity": "the product's shortest bond from the centre to that ligand, in Å", "methods_and_checks": ["B3LYP-D4 in C-PCM water, with no outer waters. Each species' form was chosen by ωB97M-V, allowing for outer waters, and so needn't be its lowest without them, or in another method."], "members": [{"member": "n = 1", "note": "In [Al(H₃SiO₄)(H₂O)₅]²⁺.", "B3LYP-D4": 1.784}, {"member": "n = 2", "note": "In [Al(H₃SiO₄)₂(H₂O)₄]⁺.", "B3LYP-D4": 1.8}]}]}